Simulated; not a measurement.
{"material": "amorphous Al₂O₃ on InGaAs₂", "family": "amorphous insulators on silicon, germanium and other cubic channels", "design": {"channel": "InGaAs2", "host": "Al", "guest": null, "share": 0.4, "nitrogen": 0}, "what": "one periodic stack of amorphous Al₂O₃ and InGaAs₂(001), with two interfaces", "formula": "Al68Ga24In24As40O114", "method": "A stack is periodic, with two abrupt interfaces on InGaAs₂(001), and has no native oxide, interlayer, hydrogen or fixed charge. Both of the channel's faces end in Ga and In. The insulator has just enough extra anions to take the electrons of the faces' cut bonds. The channel is an unstrained, ordered cell of eight atoms, and not a random alloy. The insulator was melted and quenched between the faces by the learned potential PET-MAD, with every mass set to 25 u, under restraints that keep the channel whole, its back bonds free of anions, the anions apart and the film unpolarised. Then r²SCAN relaxed it for up to about eight steps at one k-point, with the channel's inner planes held, and lined up the two sides by the potentials at their atoms. The insulator's edges are medians over 6 cells of the glass alone, which PET-MAD quenched and r²SCAN relaxed. They are from PBE0 with 1/ε∞ of exact exchange, in one snapshot of PET-MAD's zero-point and 300 K vibrations. The channel's edges are HSE06's at r²SCAN's lattice, with the valence edge raised as spin–orbit coupling raises r²SCAN's. The code is our DFT code, but for the channel's lattice and spin–orbit shift and the glass's ε∞, which are VASP's.", "check_against_measurements": {"summary": "This method failed its check, against internal photoemission from one group on 12 channels and photoemission from seven groups on silicon. Between channels, a change in the insulator's conduction edge over the channel's valence edge was 0.68 eV off (root mean square), where 0.5 was allowed and predicting no change gives 0.70. A change of insulator was 0.69 eV off for electrons, against 0.64, and 0.87 for holes, against 0.92. Without silica, both were about twice as far off as predicting no change. Against internal photoemission, the conduction edges of insulators other than silica lay 0.5 eV too low on silicon, on average, and 0.5 eV too high on germanium. Barriers for holes were 0.7 eV too high on average, and Al₂O₃'s and HfO₂'s on silicon 0.9 to 2.3 eV too high. Nine of the alloy channels weren't compared, SiGe among them. The channel's gap, which the barrier for electrons subtracts, is unchecked, as are the density, the permittivity and the bonds.", "properties": {}}, "caveats": ["The potential feels no long-range field, and it sets where the ions near the interface end up, and so the interface's dipole. Melting eight pairs again in r²SCAN moved their mean barriers by up to 0.7 eV, and the standard errors leave that out.", "A stack has a gap if r²SCAN gives it over 0.3 eV at its one k-point. The others are averaged in, and the mean is unsound if they are the majority.", "By our own rule, a cell is partly crystallised if its cations' strongest Bragg peak is over half a perfect crystal's. Glassy ones have 0.15 to 0.4 of it, and some lie between.", "The hybrid's gaps of these glasses can miss those of real films by about 2 eV either way. Silica's is 9.9 eV against a measured 8.9 (Afanas'ev and Stesmans, 2000)."], "against_photoemission": "In this design's mean, the insulator's conduction edge over the channel's valence edge is 0.17 eV above one group's measured value, and the barrier for holes is 1.03 eV above what follows from that group's gap of the insulator.", "this_stack": {"electron_barrier_ev": 2.827, "hole_barrier_ev": 3.902, "r2scan_gap_at_one_k_point_ev": 1.374}, "mean_of_all_stacks": {"electron_barrier_ev": 3.103, "hole_barrier_ev": 3.626, "percent_with_a_gap": 100.0}, "partly_crystallised": false, "strongest_bragg_peak_of_the_cations": 0.143, "mean_atom_of_the_channel_faces": {"bonds_to_insulator_anions": 2.312, "bonds_to_insulator_cations": 0.5, "bonds_along_the_face": 0.0, "share_with_under_four_bonds": 0.062}, "largest_force_left_ev_angstrom": 0.121, "quench_ps": 13.8, "structure_from_learned_potential": {"lattice_angstrom": [[11.782, 0.0, 0.0], [0.0, 11.782, 0.0], [0.0, 0.0, 32.464]], "sites_fractional": [["Ga", 0.068, 0.0124, 0.4435], ["In", 0.2691, 0.2615, 0.4473], ["Ga", 0.9642, 0.4838, 0.4536], ["In", 0.2637, 0.7172, 0.4732], ["Ga", 0.5123, 0.0229, 0.4396], ["In", 0.7508, 0.2144, 0.4542], ["Ga", 0.5015, 0.4738, 0.4438], ["In", 0.7078, 0.7112, 0.4661], ["As", 0.1092, 0.3794, 0.4117], ["As", 0.3877, 0.1355, 0.3982], ["As", 0.1459, 0.8493, 0.4075], ["As", 0.3854, 0.6238, 0.4118], ["As", 0.6263, 0.3516, 0.4052], ["As", 0.9048, 0.1144, 0.4089], ["As", 0.6113, 0.8578, 0.4104], ["As", 0.8782, 0.6404, 0.4149], ["Ga", 0.9991, 0.2504, 0.3631], ["In", 0.2478, 0.9949, 0.3609], ["Ga", 0.004, 0.7567, 0.3642], ["In", 0.2473, 0.5031, 0.3647], ["Ga", 0.5066, 0.255, 0.3575], ["In", 0.7522, 0.9932, 0.3656], ["Ga", 0.4967, 0.7484, 0.3626], ["In", 0.7544, 0.5023, 0.3662], ["As", 0.1151, 0.125, 0.3175], ["As", 0.385, 0.375, 0.3175], ["As", 0.1151, 0.625, 0.3175], ["As", 0.385, 0.875, 0.3175], ["As", 0.6151, 0.125, 0.3175], ["As", 0.885, 0.375, 0.3175], ["As", 0.6151, 0.625, 0.3175], ["As", 0.885, 0.875, 0.3175], ["Ga", 0.0, 0.0, 0.2722], ["In", 0.25, 0.25, 0.2722], ["Ga", 0.0, 0.5, 0.2722], ["In", 0.25, 0.75, 0.2722], ["Ga", 0.5, 0.0, 0.2722], ["In", 0.75, 0.25, 0.2722], ["Ga", 0.5, 0.5, 0.2722], ["In", 0.75, 0.75, 0.2722], ["As", 0.1151, 0.375, 0.2268], ["As", 0.385, 0.125, 0.2268], ["As", 0.1151, 0.875, 0.2268], ["As", 0.385, 0.625, 0.2268], ["As", 0.6151, 0.375, 0.2268], ["As", 0.885, 0.125, 0.2268], ["As", 0.6151, 0.875, 0.2268], ["As", 0.885, 0.625, 0.2268], ["Ga", 0.0, 0.25, 0.1815], ["In", 0.25, 0.0, 0.1815], ["Ga", 0.0, 0.75, 0.1815], ["In", 0.25, 0.5, 0.1815], ["Ga", 0.5, 0.25, 0.1815], ["In", 0.75, 0.0, 0.1815], ["Ga", 0.5, 0.75, 0.1815], ["In", 0.75, 0.5, 0.1815], ["As", 0.1151, 0.125, 0.1361], ["As", 0.385, 0.375, 0.1361], ["As", 0.1151, 0.625, 0.1361], ["As", 0.385, 0.875, 0.1361], ["As", 0.6151, 0.125, 0.1361], ["As", 0.885, 0.375, 0.1361], ["As", 0.6151, 0.625, 0.1361], ["As", 0.885, 0.875, 0.1361], ["Ga", 0.991, 0.0114, 0.0918], ["In", 0.2527, 0.2518, 0.0897], ["Ga", 0.9993, 0.5026, 0.0925], ["In", 0.2504, 0.7535, 0.0883], ["Ga", 0.501, 0.0008, 0.0911], ["In", 0.7473, 0.2557, 0.0875], ["Ga", 0.5063, 0.4923, 0.0917], ["In", 0.7454, 0.759, 0.0906], ["As", 0.1165, 0.386, 0.0477], ["As", 0.3947, 0.1297, 0.0443], ["As", 0.1175, 0.9008, 0.0481], ["As", 0.3998, 0.6201, 0.0486], ["As", 0.6083, 0.377, 0.0384], ["As", 0.8792, 0.125, 0.0439], ["As", 0.6221, 0.8908, 0.0438], ["As", 0.8894, 0.6339, 0.0451], ["Ga", 0.0079, 0.2512, 0.0059], ["In", 0.2391, 0.0327, 0.9988], ["Ga", 0.0235, 0.7564, 0.0081], ["In", 0.2425, 0.5235, 0.005], ["Ga", 0.515, 0.2118, 0.9859], ["In", 0.7507, 0.0086, 0.9879], ["Ga", 0.5153, 0.7471, 0.0053], ["In", 0.719, 0.5478, 0.0058], ["O", 0.1406, 0.1847, 0.9856], ["O", 0.5709, 0.8087, 0.6378], ["Al", 0.8596, 0.644, 0.7076], ["O", 0.2115, 0.0328, 0.9349], ["Al", 0.1752, 0.1809, 0.9329], ["Al", 0.4368, 0.7245, 0.7561], ["O", 0.6254, 0.4406, 0.616], ["O", 0.6526, 0.3627, 0.7089], ["Al", 0.8877, 0.9159, 0.5177], ["O", 0.1414, 0.2888, 0.8378], ["Al", 0.0096, 0.2735, 0.6181], ["O", 0.7553, 0.8631, 0.5052], ["O", 0.5605, 0.7518, 0.8922], ["Al", 0.6936, 0.8076, 0.5519], ["O", 0.5049, 0.8024, 0.8024], ["O", 0.9653, 0.8531, 0.8697], ["O", 0.7289, 0.6157, 0.6799], ["Al", 0.275, 0.5549, 0.7656], ["Al", 0.098, 0.1489, 0.8523], ["Al", 0.5224, 0.0178, 0.9216], ["Al", 0.5543, 0.028, 0.524], ["Al", 0.5615, 0.9103, 0.6876], ["O", 0.3104, 0.5783, 0.5252], ["O", 0.3838, 0.2427, 0.8469], ["O", 0.0361, 0.0525, 0.8164], ["Al", 0.4109, 0.7819, 0.9108], ["Al", 0.3885, 0.8936, 0.804], ["O", 0.1307, 0.9298, 0.7663], ["Al", 0.2965, 0.3101, 0.7473], ["O", 0.9572, 0.8071, 0.5439], ["O", 0.0455, 0.1844, 0.9016], ["O", 0.3646, 0.4531, 0.6299], ["O", 0.6572, 0.1527, 0.969], ["O", 0.4204, 0.7723, 0.9636], ["Al", 0.0998, 0.8513, 0.5256], ["Al", 0.9841, 0.0001, 0.5961], ["Al", 0.6546, 0.2213, 0.9186], ["Al", 0.3208, 0.0392, 0.6566], ["Al", 0.6616, 0.4758, 0.6682], ["O", 0.4315, 0.012, 0.4908], ["O", 0.106, 0.9639, 0.5632], ["Al", 0.2908, 0.3647, 0.8427], ["Al", 0.4237, 0.0745, 0.7428], ["Al", 0.3788, 0.1924, 0.5792], ["O", 0.783, 0.8281, 0.5964], ["O", 0.2981, 0.4158, 0.7892], ["Al", 0.2587, 0.7215, 0.8381], ["O", 0.2458, 0.5738, 0.9411], ["O", 0.5274, 0.563, 0.672], ["Al", 0.9211, 0.4428, 0.77], ["Al", 0.5247, 0.3429, 0.7386], ["O", 0.3455, 0.8461, 0.7542], ["Al", 0.9968, 0.5017, 0.569], ["Al", 0.7668, 0.3834, 0.6011], ["O", 0.6306, 0.9267, 0.9415], ["O", 0.8015, 0.7643, 0.7333], ["Al", 0.1904, 0.0705, 0.5894], ["O", 0.8554, 0.5966, 0.8531], ["O", 0.1137, 0.3489, 0.6455], ["O", 0.0074, 0.9343, 0.4872], ["O", 0.5055, 0.2555, 0.6051], ["O", 0.0289, 0.4904, 0.8051], ["O", 0.1995, 0.4808, 0.8647], ["Al", 0.9243, 0.2764, 0.9141], ["O", 0.892, 0.949, 0.9595], ["Al", 0.6849, 0.3149, 0.8075], ["Al", 0.8564, 0.3811, 0.5147], ["O", 0.9264, 0.358, 0.7265], ["O", 0.2325, 0.166, 0.7772], ["O", 0.6825, 0.6704, 0.5346], ["Al", 0.8527, 0.7416, 0.8595], ["O", 0.5712, 0.8913, 0.5539], ["O", 0.3507, 0.672, 0.878], ["Al", 0.3822, 0.5215, 0.6822], ["O", 0.9408, 0.2367, 0.6647], ["O", 0.6083, 0.549, 0.4766], ["O", 0.1401, 0.6186, 0.7502], ["O", 0.4124, 0.4492, 0.8676], ["Al", 0.7983, 0.1517, 0.553], ["Al", 0.2839, 0.0234, 0.5026], ["O", 0.2948, 0.1531, 0.6229], ["O", 0.8772, 0.0254, 0.5554], ["O", 0.8838, 0.0359, 0.6361], ["O", 0.2066, 0.7336, 0.5976], ["O", 0.7509, 0.2321, 0.5967], ["Al", 0.2101, 0.4569, 0.6301], ["O", 0.2395, 0.8818, 0.5028], ["O", 0.0574, 0.1413, 0.5997], ["O", 0.6733, 0.1875, 0.7837], ["O", 0.4749, 0.0659, 0.5736], ["O", 0.5592, 0.1345, 0.8889], ["O", 0.4013, 0.4016, 0.7153], ["O", 0.9031, 0.5835, 0.7552], ["O", 0.7477, 0.4365, 0.5467], ["Al", 0.1803, 0.7147, 0.9482], ["Al", 0.1052, 0.0818, 0.766], ["O", 0.4195, 0.9318, 0.8963], ["Al", 0.128, 0.6502, 0.6965], ["Al", 0.0702, 0.4179, 0.8496], ["Al", 0.2261, 0.8906, 0.7269], ["O", 0.1729, 0.3516, 0.7248], ["Al", 0.528, 0.9379, 0.6053], ["O", 0.717, 0.916, 0.6807], ["Al", 0.1513, 0.8282, 0.6327], ["Al", 0.8162, 0.4556, 0.8534], ["O", 0.6571, 0.1219, 0.5432], ["O", 0.5598, 0.0268, 0.726], ["O", 0.213, 0.9644, 0.6317], ["O", 0.428, 0.1121, 0.9493], ["Al", 0.5403, 0.4642, 0.8377], ["Al", 0.5899, 0.7312, 0.8391], ["O", 0.4127, 0.0362, 0.7961], ["Al", 0.3759, 0.4441, 0.5254], ["O", 0.3705, 0.6132, 0.7273], ["O", 0.334, 0.6566, 0.7986], ["Al", 0.5961, 0.6949, 0.6736], ["O", 0.935, 0.7847, 0.7969], ["O", 0.2413, 0.8152, 0.9162], ["O", 0.9237, 0.6108, 0.5906], ["O", 0.8347, 0.3958, 0.461], ["O", 0.1669, 0.6867, 0.002], ["Al", 0.4241, 0.2264, 0.9054], ["O", 0.0467, 0.151, 0.7225], ["O", 0.9869, 0.6561, 0.6819], ["O", 0.5088, 0.4754, 0.5496], ["O", 0.1937, 0.0967, 0.4664], ["O", 0.4291, 0.2213, 0.7447], ["Al", 0.3203, 0.1325, 0.8204], ["O", 0.9525, 0.9588, 0.7069], ["O", 0.1815, 0.7955, 0.6872], ["O", 0.8174, 0.3878, 0.8027], ["O", 0.8035, 0.7678, 0.9116], ["O", 0.2804, 0.8704, 0.8397], ["Al", 0.3121, 0.536, 0.8945], ["Al", 0.0468, 0.8761, 0.8178], ["Al", 0.793, 0.8204, 0.7836], ["O", 0.7903, 0.2331, 0.9015], ["O", 0.7974, 0.405, 0.6551], ["O", 0.7295, 0.788, 0.8301], ["O", 0.6478, 0.0276, 0.618], ["Al", 0.6118, 0.158, 0.5943], ["O", 0.2299, 0.0737, 0.8588], ["Al", 0.0558, 0.2974, 0.7012], ["Al", 0.024, 0.642, 0.7878], ["Al", 0.8258, 0.9013, 0.7159], ["O", 0.3884, 0.3904, 0.4743], ["O", 0.9423, 0.3912, 0.8768], ["Al", 0.928, 0.0951, 0.6882], ["O", 0.9319, 0.368, 0.5852], ["O", 0.0044, 0.8534, 0.6217], ["O", 0.7894, 0.1509, 0.7096], ["O", 0.6705, 0.3944, 0.857], ["O", 0.7672, 0.9582, 0.7633], ["Al", 0.9303, 0.8499, 0.9244], ["O", 0.1143, 0.727, 0.8239], ["Al", 0.2057, 0.6345, 0.5586], ["O", 0.1322, 0.7008, 0.5166], ["O", 0.5302, 0.3072, 0.9357], ["Al", 0.6361, 0.53, 0.5304], ["O", 0.2757, 0.1117, 0.5464], ["O", 0.3503, 0.3327, 0.5598], ["Al", 0.8092, 0.3013, 0.6948], ["Al", 0.9218, 0.7547, 0.5929], ["O", 0.8462, 0.2326, 0.5125], ["O", 0.9777, 0.4734, 0.5144], ["O", 0.6282, 0.0814, 0.4706], ["O", 0.2815, 0.2737, 0.916], ["Al", 0.7656, 0.948, 0.6309], ["Al", 0.6637, 0.7823, 0.9306], ["Al", 0.2674, 0.9521, 0.8928], ["O", 0.4533, 0.974, 0.6529], ["O", 0.0306, 0.7582, 0.9488], ["Al", 0.6958, 0.0856, 0.7476], ["O", 0.9445, 0.3242, 0.9634], ["O", 0.1446, 0.509, 0.5829], ["O", 0.6447, 0.6859, 0.9738], ["O", 0.3027, 0.0246, 0.7109], ["O", 0.5403, 0.7765, 0.716], ["Al", 0.4827, 0.4038, 0.5988], ["O", 0.2235, 0.5566, 0.6711], ["O", 0.582, 0.5955, 0.8237], ["O", 0.5572, 0.3841, 0.79]]}, "structure_after_r2scan": {"lattice_angstrom": [[11.782, 0.0, 0.0], [0.0, 11.782, 0.0], [0.0, 0.0, 32.464]], "sites_fractional": [["Ga", 0.0544, 0.0047, 0.444], ["In", 0.2585, 0.2535, 0.4463], ["Ga", 0.9557, 0.4778, 0.4564], ["In", 0.2467, 0.7115, 0.4717], ["Ga", 0.5164, 0.025, 0.441], ["In", 0.7504, 0.2237, 0.4469], ["Ga", 0.4881, 0.4664, 0.4437], ["In", 0.6933, 0.6959, 0.4662], ["As", 0.1019, 0.3766, 0.4123], ["As", 0.3841, 0.1305, 0.3994], ["As", 0.1387, 0.8453, 0.4075], ["As", 0.3783, 0.6218, 0.4127], ["As", 0.6172, 0.357, 0.4027], ["As", 0.9054, 0.1136, 0.4068], ["As", 0.6052, 0.8512, 0.4119], ["As", 0.8737, 0.6367, 0.417], ["Ga", 0.9992, 0.2489, 0.362], ["In", 0.2452, 0.991, 0.3615], ["Ga", 0.9995, 0.7524, 0.3639], ["In", 0.2434, 0.499, 0.3651], ["Ga", 0.5011, 0.2505, 0.3574], ["In", 0.7477, 0.9887, 0.3676], ["Ga", 0.4933, 0.7455, 0.3626], ["In", 0.7525, 0.503, 0.3659], ["As", 0.1151, 0.125, 0.3175], ["As", 0.385, 0.375, 0.3175], ["As", 0.1151, 0.625, 0.3175], ["As", 0.385, 0.875, 0.3175], ["As", 0.6151, 0.125, 0.3175], ["As", 0.885, 0.375, 0.3175], ["As", 0.6151, 0.625, 0.3175], ["As", 0.885, 0.875, 0.3175], ["Ga", 0.0, 0.0, 0.2722], ["In", 0.25, 0.25, 0.2722], ["Ga", 0.0, 0.5, 0.2722], ["In", 0.25, 0.75, 0.2722], ["Ga", 0.5, 0.0, 0.2722], ["In", 0.75, 0.25, 0.2722], ["Ga", 0.5, 0.5, 0.2722], ["In", 0.75, 0.75, 0.2722], ["As", 0.1151, 0.375, 0.2268], ["As", 0.385, 0.125, 0.2268], ["As", 0.1151, 0.875, 0.2268], ["As", 0.385, 0.625, 0.2268], ["As", 0.6151, 0.375, 0.2268], ["As", 0.885, 0.125, 0.2268], ["As", 0.6151, 0.875, 0.2268], ["As", 0.885, 0.625, 0.2268], ["Ga", 0.0, 0.25, 0.1815], ["In", 0.25, 0.0, 0.1815], ["Ga", 0.0, 0.75, 0.1815], ["In", 0.25, 0.5, 0.1815], ["Ga", 0.5, 0.25, 0.1815], ["In", 0.75, 0.0, 0.1815], ["Ga", 0.5, 0.75, 0.1815], ["In", 0.75, 0.5, 0.1815], ["As", 0.1151, 0.125, 0.1361], ["As", 0.385, 0.375, 0.1361], ["As", 0.1151, 0.625, 0.1361], ["As", 0.385, 0.875, 0.1361], ["As", 0.6151, 0.125, 0.1361], ["As", 0.885, 0.375, 0.1361], ["As", 0.6151, 0.625, 0.1361], ["As", 0.885, 0.875, 0.1361], ["Ga", 0.9914, 0.0094, 0.0912], ["In", 0.2487, 0.2538, 0.0905], ["Ga", 0.9973, 0.5028, 0.0923], ["In", 0.2474, 0.7545, 0.0888], ["Ga", 0.5008, 0.0006, 0.0915], ["In", 0.7467, 0.2549, 0.0873], ["Ga", 0.5065, 0.4919, 0.0918], ["In", 0.7442, 0.7587, 0.0907], ["As", 0.1091, 0.3801, 0.0474], ["As", 0.3878, 0.1266, 0.0464], ["As", 0.1168, 0.8976, 0.0467], ["As", 0.3929, 0.6169, 0.0497], ["As", 0.6018, 0.3714, 0.0388], ["As", 0.8722, 0.1172, 0.0439], ["As", 0.6145, 0.8855, 0.0439], ["As", 0.8828, 0.6298, 0.0456], ["Ga", 0.0023, 0.2406, 0.0064], ["In", 0.2439, 0.0255, 0.9967], ["Ga", 0.0155, 0.7526, 0.0091], ["In", 0.237, 0.5177, 0.0064], ["Ga", 0.4985, 0.1977, 0.9869], ["In", 0.739, 0.0003, 0.9877], ["Ga", 0.505, 0.7413, 0.0058], ["In", 0.712, 0.542, 0.0066], ["O", 0.1322, 0.1702, 0.986], ["O", 0.5509, 0.783, 0.6424], ["Al", 0.8404, 0.6209, 0.7082], ["O", 0.1953, 0.0161, 0.9345], ["Al", 0.1558, 0.1633, 0.9326], ["Al", 0.4163, 0.701, 0.7583], ["O", 0.6023, 0.4148, 0.6165], ["O", 0.6309, 0.3386, 0.7096], ["Al", 0.8655, 0.8999, 0.516], ["O", 0.1227, 0.2703, 0.8392], ["Al", 0.9882, 0.2537, 0.6186], ["O", 0.7293, 0.8475, 0.5073], ["O", 0.5435, 0.7353, 0.8931], ["Al", 0.6738, 0.7864, 0.554], ["O", 0.4828, 0.7822, 0.8043], ["O", 0.9484, 0.8333, 0.8693], ["O", 0.7093, 0.5877, 0.682], ["Al", 0.2552, 0.5326, 0.766], ["Al", 0.077, 0.1297, 0.8521], ["Al", 0.5026, 0.0002, 0.9218], ["Al", 0.5132, 0.9871, 0.5339], ["Al", 0.5436, 0.8844, 0.6918], ["O", 0.2911, 0.5608, 0.5258], ["O", 0.3643, 0.2226, 0.8471], ["O", 0.0148, 0.0345, 0.8162], ["Al", 0.3931, 0.7663, 0.9114], ["Al", 0.3675, 0.8735, 0.8047], ["O", 0.1108, 0.9084, 0.7671], ["Al", 0.2736, 0.2878, 0.7483], ["O", 0.9363, 0.7923, 0.5425], ["O", 0.0257, 0.1637, 0.9019], ["O", 0.3448, 0.4294, 0.6308], ["O", 0.6416, 0.1432, 0.9709], ["O", 0.4088, 0.7661, 0.9643], ["Al", 0.0799, 0.8398, 0.5244], ["Al", 0.9609, 0.9848, 0.5948], ["Al", 0.6351, 0.2076, 0.9199], ["Al", 0.301, 0.0185, 0.6577], ["Al", 0.64, 0.4497, 0.6685], ["O", 0.4229, 0.0028, 0.4915], ["O", 0.0842, 0.9493, 0.5625], ["Al", 0.2712, 0.3448, 0.8437], ["Al", 0.4036, 0.0525, 0.7435], ["Al", 0.3549, 0.1746, 0.5807], ["O", 0.7642, 0.8101, 0.5976], ["O", 0.2774, 0.3943, 0.7902], ["Al", 0.239, 0.7004, 0.8387], ["O", 0.2316, 0.5591, 0.9418], ["O", 0.5076, 0.5379, 0.6734], ["Al", 0.9018, 0.4213, 0.7706], ["Al", 0.5023, 0.321, 0.7392], ["O", 0.3262, 0.8244, 0.7547], ["Al", 0.9783, 0.4824, 0.5711], ["Al", 0.7422, 0.3572, 0.6003], ["O", 0.6145, 0.9152, 0.9413], ["O", 0.7829, 0.7425, 0.7333], ["Al", 0.1705, 0.0505, 0.59], ["O", 0.8331, 0.5765, 0.8553], ["O", 0.0915, 0.3309, 0.6459], ["O", 0.987, 0.9213, 0.4859], ["O", 0.4848, 0.2309, 0.6033], ["O", 0.0094, 0.4698, 0.8058], ["O", 0.1809, 0.4626, 0.8659], ["Al", 0.9076, 0.2586, 0.9151], ["O", 0.877, 0.9402, 0.9577], ["Al", 0.6654, 0.2937, 0.8082], ["Al", 0.8413, 0.3652, 0.516], ["O", 0.9043, 0.3366, 0.727], ["O", 0.2105, 0.1471, 0.7777], ["O", 0.6701, 0.6498, 0.5373], ["Al", 0.8341, 0.722, 0.8604], ["O", 0.5414, 0.8549, 0.5593], ["O", 0.3345, 0.6543, 0.8784], ["Al", 0.3617, 0.4989, 0.683], ["O", 0.9203, 0.2157, 0.6652], ["O", 0.594, 0.5378, 0.4778], ["O", 0.1209, 0.5982, 0.7505], ["O", 0.3937, 0.4289, 0.8684], ["Al", 0.7648, 0.1288, 0.5466], ["Al", 0.2697, 0.014, 0.5015], ["O", 0.2731, 0.1343, 0.6246], ["O", 0.8538, 0.0101, 0.5536], ["O", 0.8628, 0.017, 0.6359], ["O", 0.189, 0.715, 0.598], ["O", 0.7228, 0.2069, 0.5918], ["Al", 0.1904, 0.4375, 0.6307], ["O", 0.2228, 0.8736, 0.5028], ["O", 0.0383, 0.1223, 0.6008], ["O", 0.6569, 0.1642, 0.786], ["O", 0.4444, 0.033, 0.5799], ["O", 0.5389, 0.1198, 0.8907], ["O", 0.3784, 0.379, 0.7162], ["O", 0.8841, 0.5619, 0.756], ["O", 0.7291, 0.4178, 0.5472], ["Al", 0.162, 0.6988, 0.9482], ["Al", 0.0845, 0.0608, 0.7661], ["O", 0.4009, 0.916, 0.8954], ["Al", 0.1083, 0.6297, 0.6968], ["Al", 0.0515, 0.3993, 0.8505], ["Al", 0.2063, 0.8691, 0.7275], ["O", 0.15, 0.3312, 0.7259], ["Al", 0.5046, 0.9063, 0.6113], ["O", 0.6974, 0.8972, 0.6822], ["Al", 0.1311, 0.8088, 0.6327], ["Al", 0.7964, 0.4351, 0.8542], ["O", 0.6228, 0.0849, 0.5409], ["O", 0.5411, 0.0032, 0.7289], ["O", 0.1965, 0.9431, 0.6311], ["O", 0.4108, 0.0913, 0.9519], ["Al", 0.5207, 0.4439, 0.8378], ["Al", 0.5706, 0.7115, 0.84], ["O", 0.3903, 0.0159, 0.7967], ["Al", 0.3592, 0.429, 0.5254], ["O", 0.3517, 0.5909, 0.7283], ["O", 0.3134, 0.6342, 0.7993], ["Al", 0.5771, 0.6681, 0.6772], ["O", 0.9167, 0.7626, 0.7969], ["O", 0.2263, 0.7982, 0.9169], ["O", 0.9079, 0.5951, 0.591], ["O", 0.8254, 0.3914, 0.4623], ["O", 0.1542, 0.6755, 0.0021], ["Al", 0.4052, 0.2097, 0.9055], ["O", 0.0266, 0.1295, 0.7225], ["O", 0.9673, 0.6345, 0.6825], ["O", 0.4909, 0.4589, 0.5502], ["O", 0.1815, 0.0894, 0.4662], ["O", 0.4083, 0.1992, 0.7457], ["Al", 0.2991, 0.1135, 0.8205], ["O", 0.9337, 0.9372, 0.7064], ["O", 0.1606, 0.7754, 0.6875], ["O", 0.798, 0.3671, 0.8036], ["O", 0.7868, 0.7543, 0.912], ["O", 0.2579, 0.8497, 0.8398], ["Al", 0.2949, 0.5186, 0.8949], ["Al", 0.0283, 0.8539, 0.818], ["Al", 0.7745, 0.7973, 0.7838], ["O", 0.7716, 0.219, 0.9039], ["O", 0.7737, 0.3762, 0.6544], ["O", 0.7109, 0.7662, 0.8303], ["O", 0.6248, 0.0021, 0.6186], ["Al", 0.5883, 0.1299, 0.5937], ["O", 0.2086, 0.0541, 0.8585], ["Al", 0.0344, 0.2766, 0.7016], ["Al", 0.0053, 0.621, 0.7881], ["Al", 0.8079, 0.8798, 0.7164], ["O", 0.3775, 0.3793, 0.474], ["O", 0.9235, 0.3718, 0.8773], ["Al", 0.9086, 0.0737, 0.6881], ["O", 0.9103, 0.348, 0.5857], ["O", 0.9859, 0.8365, 0.6206], ["O", 0.7693, 0.1284, 0.7105], ["O", 0.6502, 0.3741, 0.8576], ["O", 0.7502, 0.9358, 0.7641], ["Al", 0.9139, 0.8361, 0.9241], ["O", 0.095, 0.7038, 0.8246], ["Al", 0.1864, 0.618, 0.5582], ["O", 0.1173, 0.6907, 0.516], ["O", 0.5085, 0.2905, 0.937], ["Al", 0.6192, 0.5129, 0.5314], ["O", 0.2575, 0.0948, 0.5473], ["O", 0.3335, 0.3155, 0.5597], ["Al", 0.7879, 0.278, 0.6956], ["Al", 0.9035, 0.7386, 0.5918], ["O", 0.8204, 0.2188, 0.5106], ["O", 0.965, 0.4556, 0.5166], ["O", 0.6446, 0.0887, 0.4583], ["O", 0.2635, 0.2543, 0.9159], ["Al", 0.7456, 0.9285, 0.6322], ["Al", 0.6472, 0.771, 0.9309], ["Al", 0.2479, 0.934, 0.8924], ["O", 0.4328, 0.9485, 0.658], ["O", 0.0146, 0.7467, 0.9497], ["Al", 0.6777, 0.0634, 0.7493], ["O", 0.9365, 0.3093, 0.9634], ["O", 0.1261, 0.4916, 0.5838], ["O", 0.6336, 0.6795, 0.9754], ["O", 0.28, 0.0048, 0.712], ["O", 0.5247, 0.7503, 0.7199], ["Al", 0.4608, 0.3813, 0.598], ["O", 0.2046, 0.5364, 0.6717], ["O", 0.5609, 0.5757, 0.8242], ["O", 0.5377, 0.3623, 0.7905]]}, "definitions": "The barrier for holes is the channel's valence edge less the insulator's, and that for electrons is the insulator's conduction edge less the channel's. By our own rule, the glass's valence edge passes over one filled level for every 20 anions, which in oxides usually puts it 0.2 to 0.7 eV under the highest, and with nitrogen can put it further. Its conduction edge passes over up to as many empty levels that are spread over fewer than ten atoms.", "run_times": ["r²SCAN and HSE06 on the channel's crystal in our DFT code (8 atoms): 279 s on 16 vCPUs (AMD EPYC).", "melt, quench and vibrations of the glass with PET-MAD, 6 runs (125 atoms): 1,840 to 2,189 s each on 4 vCPUs (Intel Xeon).", "r²SCAN relaxation of the glass in our DFT code, 6 runs (125 atoms): 111 to 282 s each on 16 vCPUs (AMD EPYC, Intel Xeon).", "levels of the glass in our DFT code, once with HSE06 and twice with dielectric-dependent PBE0, 6 runs (125 atoms): 141 to 354 s each on 16 vCPUs (AMD EPYC, Intel Xeon).", "melt and quench of the insulator on the channel with PET-MAD, 10 runs (270 atoms): 968 to 1,851 s each on 16 vCPUs (AMD EPYC, Intel Xeon).", "r²SCAN relaxation of the stack in our DFT code, 10 runs (270 atoms): 199 to 437 s each on 16 vCPUs (AMD EPYC, Intel Xeon)."]}